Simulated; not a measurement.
{"formula": "CuIn2Se2S2", "space_group": "C2", "property": "magnetic ground state among collinear orders", "method": {"name": "r²SCAN+rVV10", "program": "dft", "known_error": "On metals with no moment on V to Ni or in an f shell in our tests, it told rightly whether a magnet has a net moment or is an antiferromagnet in 4 of 7, gave moments to 7 of 18 that have no magnetic order, and made weak magnets' moments several times too large. Its competing phases and elements may have used any of our builds. Put on one zero, their energies agreed within 0.13 meV per atom in nine of ten, but about one magnetic run in fifty ended in another state."}, "notes": ["The moments are spins alone, and a site's is that within a sphere whose radius is about 0.4 of its atom's shortest bond."], "caution": "Some of these results are doubtful; see the notes after them.", "structure": {"cell": {"a": 7.711, "b": 11.378, "c": 5.432, "beta": 134.5}, "sites": [["Cu", "2a", 0, 0, 0], ["In", "2a", 0, 0.5044, 0], ["In", "2b", 0, 0.7638, 0.5], ["Se", "4c", 0.201, 0.1389, 0.4629], ["S", "4c", 0.2452, 0.3812, 0.9608]], "relaxed_in": "r²SCAN+rVV10", "starting_structure": "a calculated one from the Open Quantum Materials Database"}, "values": {"magnetic_order": "ferromagnetic", "kind_of_order_is_decided_in_this_method": false, "net_moment_μB_per_formula_unit": 0.56, "magnetisation_T": 0.038, "site_moments_μB": {"Cu": 0.19, "Se": 0.07, "S": 0.04}, "spin_polarisation_at_fermi_level_percent": -36, "list_of_orders": [{"order": "spins opposed in all of the Cu–Cu pairs at 5.43 Å and half at 6.88 Å", "energy_meV_per_magnetic_atom": -0.1}, {"order": "parallel spins", "energy_meV_per_magnetic_atom": 0}, {"order": "spins opposed in none of the Cu–Cu pairs at 5.43 Å and all at 6.88 Å", "energy_meV_per_magnetic_atom": 2.0}, {"order": "no moments", "energy_meV_per_magnetic_atom": 5.4}]}, "ground_state": {"method": "r²SCAN+rVV10", "program": "dft", "energy_above_hull_meV_per_atom": 88}, "notes_on_the_results": {"notes": ["By their coarse meshes of k-points, the list's energies can be several meV off.", "The polarisation is averaged over about 0.1 eV, and is negative since it favours the minority spin.", "The magnetic order is undecided, since the lowest states are too close to rank with confidence. One of them has opposed spins and no net moment, and the values are for another. DFT often gives a metal weak moments that the real one lacks, so this one's may not be real.", "No state is clearly lower than this one, of those found from eight collinear starts. The list's distances and energies, per Cu, are from rougher runs with fewer k-points, on the structure relaxed from parallel spins. With the full k-points, and relaxed only where that promised a gain, the best other state lies 0.3 meV per Cu higher. One rougher run, whose opposed spins are slight within the atomic spheres, ended 1.8 meV per Cu above parallel spins, and isn't counted among the other states."]}}